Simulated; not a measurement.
{"material": "Pm-3m ZrRh₃(111) on P6/mmm ScB₂(0001)", "family": "joints between two conductors", "design": {"substrate": "ScB2", "film": "ZrRh3", "fit": 1}, "method": "One abrupt interface between two stoichiometric slabs in vacuum, at 0 K, with the film strained to the substrate. Indices are on the axes of each space group's standard setting. Each crystal was relaxed beforehand in r²SCAN+rVV10 in VASP. The learned potential PET-MAD ranked its faces and endings, and with D3 chose the arrangement, and but for magnetic metals and some other magnets set the film's thinning and inner displacements and each slab's far face, which DFT holds as they are. r²SCAN+rVV10 in our DFT code (PAW, 480 eV, dipole correction) relaxed up to 6 Å on each side of the interface, and the same atoms of each slab alone, for up to three pairs of endings. The values are those of the pair with the highest work of separation less the cost of its two cuts, which is the potential's less what the bare slabs gain in DFT.", "check_against_measurements": {"summary": "The works were compared with published values for 30 pairs. The 6 pairs of solid elements, whose values rest on estimated surface energies, were 0.27 J/m² off (root mean square), but the 24 of a metal on a carbide, nitride or boride, mostly measured as liquid drops and then raised by 28% (the median by which the solid metals' calculated surface energies exceed their liquids' measured surface tensions), were 1.3 J/m² too high on average, and their differences hardly beat predicting none (1.15 against 1.26 J/m²). The work functions of 41 faces, nearly all of elements, were 0.31 eV off, and 0.11 eV too low on average. Works between other compounds, and the distance, are unchecked. About a fifth of the library was added after this comparison: most of its magnets, ordered alloys and semimetals, every crystal of over 24 atoms, and those with Pr, Nd or a noble gas.", "properties": {"work of separation": {"bar": "missed, with an error in a change of 1.18 J/m², against a bar of 0.45 and 1.44 for predicting no change", "least_change_taken_as_resolved": "1.45 J/m²"}, "contact potential": {"bar": "missed, with an error in a change of 0.41 eV, against a bar of 0.30 and 0.82 for predicting no change", "least_change_taken_as_resolved": "0.45 eV"}}}, "warnings": ["Nothing tests how far the two crystals would react in time, or whether this interface could be grown. Other faces, endings or oxygen contents can give very different values."], "substrate": {"formula": "ScB2", "space_group": "P6/mmm", "lattice_lengths_A": [3.143, 3.143, 3.53], "face": "(0001)", "cells_in_the_ending": 1, "outer_planes_before_relaxing": "B₂, Sc at 1.8 Å", "on_the_relaxed_bare_face": "each element's outermost atom lies at a depth of 0.0 Å for B and 1.6 Å for Sc", "bare_work_function_eV": 5.71}, "film": {"formula": "ZrRh3", "space_group": "Pm-3m", "lattice_lengths_A": [3.922, 3.922, 3.922], "face": "(111)", "cells_in_the_ending": 1, "outer_planes_before_relaxing": "ZrRh₃, ZrRh₃ at 2.3 Å", "on_the_relaxed_bare_face": "each element's outermost atom lies at a depth of 0.0 Å for Rh and 0.0 Å for Zr", "note": "The lattice lengths are the unstrained crystal's, and the bare levels the strained film's.", "bare_work_function_eV": 4.57}, "fit": "1 cell of ZrRh₃(111) on 3 of ScB₂(0001), with [1-10] along [1-100], in 25.7 Å² and 60 atoms; the film is strained by −1.8% and −1.8% in the plane and +1.2% along its normal", "values": {"work_of_separation_J_per_m2": 5.7, "shortest_distance_across_A": 2.21, "contact_potential_eV": -1.13}, "standard_errors": {}, "definitions": {"work_of_separation_J_per_m2": "The energy to part the interface into two relaxed slabs, with the film still strained.", "shortest_distance_across_A": "The shortest distance between an atom of the substrate and one of the film.", "contact_potential_eV": "The film's work function less the substrate's, on the bare faces that join."}, "search": ["the learned potential PET-MAD, with D3's dispersion, relaxed 32 placings of 2 pairs of endings, and has a work of separation of 5.90 J/m² for this one", "ScB₂ ends, before relaxing and in one cell of its face, in B₂, Sc at 1.8 Å", "ZrRh₃ ends, before relaxing and in one cell of its face, in ZrRh₃, ZrRh₃ at 2.3 Å"], "other_endings": ["in the same DFT with ScB₂ ending in Sc, B₂ at 1.8 Å, which ranks 1.13 J/m² behind: contact potential +0.54 eV and work of separation 4.60 J/m², with a bare work function of 4.03 eV for ScB₂ and Rh–Sc nearest across (its joined cell's furthest atom, of Zr, moved 0.31 Å)"], "bonding": "shortest distance across 2.21 Å (Rh–B, the film's atom first); contacts within 1.17 times their covalent radii and 0.7 Å of both atoms' shortest: Rh–B 23.4 per nm² at 2.21 Å, Zr–B 23.4 per nm² at 2.62 Å", "structure": {"cell_A": [[0.0, 5.444, 0.0], [-4.715, -2.722, 0.0], [0.0, 0.0, 40.32]], "symbols": "Sc B B Sc B B Sc B B Sc B B Sc B B Sc B B Sc B B Sc B B Sc B B Sc B B Sc B B Sc B B Zr Rh Rh Rh Zr Rh Rh Rh Zr Rh Rh Rh Zr Rh Rh Rh Zr Rh Rh Rh Zr Rh Rh Rh", "substrate_atoms": 36, "positions_from_the_learned_potential_A": [[-3.15, 0.0, 7.36], [-3.15, 1.81, 9.06], [-1.57, 0.91, 9.07], [-3.14, 0.0, 10.85], [-3.14, 1.81, 12.61], [-1.57, 0.91, 12.61], [-3.14, -0.0, 14.37], [-3.14, 1.81, 16.13], [-1.57, 0.91, 16.13], [-3.14, 0.0, 17.88], [-3.15, 1.81, 19.62], [-1.57, 0.9, 19.62], [-0.01, 0.0, 7.36], [-0.0, 1.81, 9.06], [-3.15, 3.63, 9.07], [-0.0, 0.0, 10.85], [-0.0, 1.81, 12.61], [-3.14, -1.81, 12.61], [0.0, 0.0, 14.37], [-0.0, 1.82, 16.13], [-3.14, 3.63, 16.13], [-4.71, -2.72, 17.87], [-4.71, -0.91, 19.62], [-3.15, -1.82, 19.62], [-1.58, 2.73, 7.36], [-1.58, -0.91, 9.06], [-0.0, 3.63, 9.07], [-1.57, 2.72, 10.85], [-1.57, 4.54, 12.61], [-0.0, 3.63, 12.61], [-1.57, 2.72, 14.37], [-1.57, 4.53, 16.13], [-0.0, 3.62, 16.13], [-1.57, 2.72, 17.95], [-1.57, -0.9, 19.62], [-4.71, 0.91, 19.62], [-3.14, 0.0, 32.95], [-0.79, 1.36, 32.96], [-0.78, 4.09, 32.96], [-3.16, 2.72, 32.96], [-0.01, 0.0, 30.73], [-2.36, -1.36, 30.73], [-2.36, 1.36, 30.73], [-0.0, 2.72, 30.73], [-1.58, 2.73, 28.45], [-3.93, 1.36, 28.45], [-3.93, -1.36, 28.45], [-1.58, 0.0, 28.45], [-3.15, 0.0, 26.17], [-0.79, 1.37, 26.18], [-0.79, 4.08, 26.18], [-3.14, 2.73, 26.18], [-0.01, 0.0, 23.9], [-2.36, 4.08, 23.88], [-2.36, 1.37, 23.88], [-0.01, 2.72, 23.88], [-1.57, 2.73, 21.49], [-3.92, 1.35, 21.63], [-3.92, -1.34, 21.63], [-1.6, 0.0, 21.63]], "relaxed_positions_A": [[-3.15, 0.0, 7.36], [-3.15, 1.81, 9.06], [-1.57, 0.91, 9.07], [-3.14, 0.0, 10.85], [-3.14, 1.81, 12.61], [-1.57, 0.91, 12.61], [-3.14, 0.0, 14.37], [-3.14, 1.82, 16.12], [-1.57, 0.91, 16.12], [-3.14, 0.0, 17.9], [-3.15, 1.82, 19.59], [-1.57, 0.9, 19.59], [-0.01, 0.0, 7.36], [-0.0, 1.81, 9.06], [-3.15, 3.63, 9.07], [-0.0, 0.0, 10.85], [0.0, 1.81, 12.61], [-3.14, -1.81, 12.61], [0.0, 0.0, 14.37], [-0.0, 1.82, 16.13], [-3.14, 3.63, 16.13], [-4.71, -2.72, 17.89], [-4.72, -0.91, 19.59], [-3.15, -1.82, 19.59], [-1.58, 2.73, 7.36], [-1.58, -0.91, 9.06], [-0.0, 3.63, 9.07], [-1.57, 2.72, 10.85], [-1.57, 4.54, 12.61], [0.0, 3.63, 12.61], [-1.57, 2.72, 14.37], [-1.57, 4.54, 16.12], [-0.0, 3.63, 16.12], [-1.57, 2.72, 17.96], [-1.57, -0.9, 19.59], [-4.71, 0.91, 19.59], [-3.15, -0.01, 32.94], [-0.79, 1.35, 32.96], [-0.79, 4.08, 32.95], [-3.16, 2.71, 32.96], [-0.01, -0.01, 30.72], [-2.37, -1.37, 30.72], [-2.37, 1.35, 30.72], [-0.0, 2.71, 30.72], [-1.58, 2.71, 28.44], [-3.94, 1.35, 28.44], [-3.94, -1.37, 28.44], [-1.58, -0.01, 28.44], [-3.15, -0.0, 26.16], [-0.79, 1.36, 26.16], [-0.79, 4.08, 26.17], [-3.15, 2.72, 26.16], [-0.01, -0.0, 23.86], [-2.36, 4.08, 23.88], [-2.36, 1.37, 23.87], [-0.0, 2.72, 23.88], [-1.57, 2.72, 21.47], [-3.92, 1.34, 21.61], [-3.92, -1.34, 21.6], [-1.6, -0.0, 21.61]], "largest_force_eV_per_A": 0.017}, "run_times": ["structure search with the learned potential PET-MAD and D3 (60 atoms): 135 s on 16 vCPUs (AMD EPYC).", "r²SCAN+rVV10 relaxation of a slab in our DFT code, 5 runs (24 to 60 atoms): 18 to 177 s each on 16 vCPUs (AMD EPYC, Intel Xeon).", "r²SCAN+rVV10 single point of a slab in our DFT code, 5 runs (24 to 60 atoms): 49 to 158 s each on 16 vCPUs (AMD EPYC, Intel Xeon)."]}